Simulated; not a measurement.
{"formula": "ZnRhF6", "space_group": "R-3", "property": "electric field gradients and quadrupole couplings", "method": {"name": "r²SCAN", "program": "dft", "known_error": "In our tests on 74 crystals, none a known magnet or with a U, 83 quadrupole couplings lay typically 10% from the measured ones, but small ones can be far off, and in four salts with nearly degenerate d orbitals Fe's Mössbauer splittings were mostly 1.6 to 3 times too large."}, "notes": ["The gradients are for atoms at rest. Vzz is the tensor's principal value of largest size. A coupling is the size of eQVzz/h, for the isotope's tabulated quadrupole moment Q (Stone, IAEA, INDC(NDS)-0833, 2021).", "The gradients are those of the magnetic state, whose order, uneven filling of the orbitals or slight distortion can give a site a gradient or an asymmetry that the structure's symmetry forbids. Where it makes a site's atoms differ, the largest is given. An NQR line leaves out the hyperfine field of that order, which would split it.", "The remaining notes are on the crystal's structure and ground state.", "r²SCAN can choose the wrong magnetic order, or give one to a crystal that really has none."], "caution": "The crystal's structure or ground state is in some doubt; see the notes after the results.", "structure": {"cell": {"a": 4.979, "c": 13.662}, "sites": [["Zn", "3a", 0, 0, 0], ["Rh", "3b", 0, 0, 0.5], ["F", "18f", 0.0118, 0.3628, 0.2486]], "relaxed_in": "r²SCAN", "starting_structure": "a calculated one from the Open Quantum Materials Database"}, "values": {"sites": {"Zn": {"Vzz_1e21_V_per_m2": -0.78, "asymmetry": 0.0, "Vzz_axis": "along c", "isotope": "67Zn", "quadrupole_coupling_size_MHz": 2.31, "highest_NQR_line_MHz": 0.692}, "Rh": {"Vzz_1e21_V_per_m2": 23.7, "asymmetry": 0.0}, "F": {"Vzz_1e21_V_per_m2": 18.2, "asymmetry": 0.12}}}, "ground_state": {"method": "r²SCAN", "program": "dft", "energy_above_hull_meV_per_atom": 0, "magnetic_order": "ferromagnetic", "kind_of_order_is_decided_in_this_method": false}, "notes_on_the_results": {"notes": ["The remaining notes are on the crystal's structure and ground state.", "The crystal's relaxation began in space group P-1 with 8 atoms in the primitive cell, and ended within 0.03 Å of the higher symmetry of space group R-3.", "The magnetic order is undecided, since the lowest states are too close to rank with confidence.", "The gap depends on the order: in r²SCAN and on the same k-points, another state, with opposed spins and no net moment, has a gap that is 0.06 eV wider.", "Without a U, the gap in r²SCAN of a compound with moments on an open d shell can be several times too narrow.", "The ground state leaves out spin–orbit coupling, which is strong on Rh, and can change or remove the moments, and with them the order and any gap."]}, "run_times": {"this_property": ["r²SCAN single point with electric field gradients (8 atoms, 448 k-points, spin-polarised): 40 s on 16 vCPUs (Intel Xeon)."]}}